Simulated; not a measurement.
{"formula": "Sr2Pt6BP", "space_group": "R-3m", "property": "electric field gradients and quadrupole couplings", "method": {"name": "r²SCAN", "program": "dft", "known_error": "In our tests on 74 crystals, 83 quadrupole couplings of various elements lay typically 10% from the measured ones, and within 25% four times in five, though small ones can be far off."}, "notes": ["The gradients are for atoms at rest. Vzz is the tensor's principal value of largest size. A coupling is the size of eQVzz/h, for the isotope's tabulated quadrupole moment Q (Stone, IAEA, INDC(NDS)-0833, 2021).", "Spin–orbit coupling is left out, which can move the gradients at and beside Pt. In our tests it moved some heavy elements' by next to nothing, and Bi's in Bi₂Se₃ by over half."], "caution": "Some of these results are doubtful; see the notes after them.", "values": {"sites": {"Sr": {"Vzz_1e21_V_per_m2": -0.35, "asymmetry": 0.0, "isotope": "87Sr", "quadrupole_coupling_size_MHz": 2.62, "highest_NQR_line_MHz": 0.436}, "Pt": {"Vzz_1e21_V_per_m2": null}, "B": {"Vzz_1e21_V_per_m2": 0.2, "asymmetry": 0.0, "Vzz_axis": "along c", "isotope": "11B", "quadrupole_coupling_size_MHz": 0.194, "highest_NQR_line_MHz": 0.097}, "P": {"Vzz_1e21_V_per_m2": -2.78, "asymmetry": 0.0}}}, "structure": {"cell": {"a": 5.954, "c": 17.487}, "sites": [["Sr", "6c", 0, 0, 0.2174], ["Pt", "18h", 0.1532, 0.8468, 0.6057], ["B", "3a", 0, 0, 0], ["P", "3b", 0, 0, 0.5]], "relaxed_in": "r²SCAN", "starting_structure": "a calculated one from the Alexandria database"}, "ground_state": {"method": "r²SCAN", "program": "dft", "energy_above_hull_meV_per_atom": 59, "magnetic_order": "none"}, "notes_on_the_results": {"notes": ["In 10²¹ V/m², Vzz comes out as −14.5 (asymmetry 0.14) at Pt. That isn't given as a value, since it's what is left of large parts that cancel, on which our codes have disagreed.", "By Löwdin's projections, B's p orbital along the axis of Vzz holds 0.95 electrons, and the two across it 0.96 each on average. These counts move charge from anions to cations, so they compare only between sites with like neighbours, and to about 0.03 electron. In our tests an imbalance of under 0.2 electron followed the gradient poorly.", "At Sr and P, a coarser mesh of k-points may change the gradient by up to a quarter, or by 0.04 × 10²¹ V/m² where it is small."]}, "run_times": {"this_property": ["r²SCAN single point with electric field gradients, 2 runs (10 atoms): 11 s (11×11×11 k-mesh) and 18 s (2,646 k-points) on 16 vCPUs (AMD EPYC).", "r²SCAN single point (10 atoms, 675 k-points): 27 s on 4 vCPUs (AMD EPYC).", "Together these used 9.5 vCPU-minutes."]}}